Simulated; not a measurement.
{"formula": "TlPaF6", "space_group": "R-3m", "property": "relaxed structure and formation energy", "method": {"name": "r²SCAN", "program": "dft", "known_error": "On compounds of Pa to Cm in our tests, with or without rVV10, it missed over 50 measured formation enthalpies by 0.07 to 0.08 eV per atom and 147 volumes by 2.2% on average. Its competing phases and elements may have used any of our builds. Put on one zero, their energies agreed within 0.13 meV per atom in nine of ten, but about one magnetic run in fifty ended in another state."}, "notes": ["A learned potential took the relaxation's first steps, and DFT finished it. No distortion of lower symmetry was looked for, except any that an order of spins or orbitals brings, so the crystal may be unstable against one.", "The values with spin–orbit coupling rest on a further run, with no atom moved. All the others leave it out. With Pa to Cm we haven't tested the coupling's effect on the formation energy against measurement, and it can differ much between functionals and between programs.", "The hull is built from a list of measured and predicted phases of these elements, in the same method. Most of those were relaxed by a learned potential and then loosely by DFT, which in a few left the potential's cell as it was.", "In our tests the cohesive energies of Th to Cm missed by up to 1 eV per atom.", "Without spin–orbit coupling, which lowers free atoms of Tl, Pb, Bi and Po, the cohesive energy is too high.", "The formation energy is relative to hcp Tl, tetragonal Pa and F₂ molecules.", "Few compounds of Pa have been made, so a missing competing phase is likelier than usual.", "Protactinium has no stable isotope, so this crystal is radioactive.", "Where empty 5f levels set the gap, that in r²SCAN can be far narrower than a hybrid functional's, and we haven't tested it against measurement."], "structure": {"cell": {"a": 7.968, "c": 8.156}, "sites": [["Tl", "3a", 0, 0, 0], ["Pa", "3b", 0, 0, 0.5], ["F", "18h", 0.1212, 0.8788, 0.6561]], "relaxed_in": "r²SCAN", "before_relaxation": {"source": "a calculated one from the Alexandria database", "space_group": "R-3m", "cell": {"a": 8.122, "c": 8.438}, "sites": [["Tl", "3a", 0, 0, 0], ["Pa", "3b", 0, 0, 0.5], ["F", "18h", 0.1201, 0.8799, 0.6506]]}}, "values": {"formation_energy_eV_per_atom": -3.528, "energy_above_hull_meV_per_atom": 62, "cohesive_energy_eV_per_atom": 5.24, "band_gap_eV": 3.41, "gap_is_direct": true, "least_direct_gap_eV": 3.41, "density_g_per_cm3": 6.1, "volume_Å3_per_atom": 18.68, "magnetic_order": "none", "formation_energy_with_spin_orbit_eV_per_atom": -3.518, "band_gap_with_spin_orbit_eV": 3.34, "least_direct_gap_with_spin_orbit_eV": 3.34, "dimensions_of_bonding": 3, "is_polar": false, "nearest_neighbours_Å": {"Pa–F": 2.1, "Tl–F": 2.93}, "neighbours": {"Tl": "12 F (6 at 2.93 and 6 at 3.27 Å)", "Pa": "6 F at 2.10 Å [PaF₆ octahedron]", "F": "1 Pa at 2.10 Å and 2 Tl at 2.93 and 3.27 Å"}, "lowest_mixture_of_other_formulas": [{"formula": "Tl2PaF7", "space_group": "C2/c", "share_of_atoms": 0.625, "formation_energy_eV_per_atom": -3.287, "structure_is_from": "Alexandria"}, {"formula": "PaF5", "space_group": "I-42d", "share_of_atoms": 0.375, "formation_energy_eV_per_atom": -4.028, "structure_is_from": "our own calculations"}], "energy_above_that_mixture_meV_per_atom": 36}, "notes_on_the_results": {"notes": ["Through its 12 F, Tl shares faces with 2 Pa, edges with 6 Tl, and corners with 6 Pa. Through its 6 F, Pa shares faces with 2 Tl, and corners with 6 Tl.", "The crystal lies 62 meV per atom above another structure of this formula, one from our own calculations in space group C2/m. That structure has a formation energy of −3.591 eV per atom and 17.5 Å³ per atom, and is listed with 16 atoms in its primitive cell. On its own mesh of k-points, that structure's gap is 3.2 eV in r²SCAN.", "No moments survive from a start with parallel spins.", "The band gap is direct, at the zone-boundary point k = (0, 1, 0.5). The conduction bands are as low at a point near k = (0, 1, 0.24), to within 0.01 eV. Here k is in the reciprocal axes of the conventional cell."]}, "run_times": {"relaxation_and_ground_state": ["The learned potential PET-MAD, first guess at the structure, which DFT may not use (8 atoms): 18 s on 4 vCPUs (Intel Xeon).", "r²SCAN single point, 2 runs (8 atoms): 5 s (54 k-points) and 11 s (80 k-points, spin-polarised) on 4 vCPUs (Intel Xeon).", "r²SCAN relaxation (8 atoms, 80 k-points, 7 steps): 16 s on 4 vCPUs (Intel Xeon).", "r²SCAN relaxation (8 atoms, 7×7×7 k-mesh, 2 steps): 8 s on 16 vCPUs (Intel Xeon).", "r²SCAN single point with band energies, 3 runs (8 atoms, 80 k-points): from 9 s (bands at 70 k-points) to 10 s (bands at 24 k-points) on 4 vCPUs (Intel Xeon), summing to 29 s.", "r²SCAN+SOC single point with band energies (8 atoms, 54 k-points, bands at 8 k-points): 9 s on 4 vCPUs (Intel Xeon).", "Together these used 8.0 vCPU-minutes."]}}